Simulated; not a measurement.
{"formula": "HgAl2Se4", "space_group": "Fd-3m", "property": "Seebeck coefficient against doping and temperature", "of": {"carriers": "holes"}, "method": {"name": "Boltzmann equation at a constant relaxation time, on HSE06's bands with spin–orbit coupling, as our own script fitted them to its levels and r²SCAN's", "program": "The DFT code and BoltzTraP2 26.3.1", "known_error": "In our tests on 16 doped crystals with gaps under 1 eV in r²SCAN, it missed 66 measured coefficients by 20 μV/K in the median, and nine in ten by under 70."}, "notes": ["BoltzTraP2 interpolated the bands from 107 k-points that symmetry leaves distinct, and misses further points near the edges by about 1 meV.", "Each mass is that of one parabolic band with as many holes and the same conductivity or Seebeck coefficient.", "While one sign of carrier conducts, the coefficient depends on how the relaxation time changes with energy, and not on its length. The second set of values has scattering in proportion to the density of states, which in doped crystals missed measurements by more, nearly always falling short, and sometimes had the wrong sign.", "The highest power factor is sought among the dopings of 10¹⁷ to 10²¹ per cm³ that give the coefficient the carriers' own sign, and leave the Fermi level within 0.5 eV of the gap.", "Doping only moves the Fermi level in the static crystal's bands, which is crude at 10²¹ per cm³. Phonon drag and polarons are left out, and whether the crystal can be so doped or so heated isn't calculated.", "The remaining notes are on the crystal's structure and ground state.", "A real form can lie above another if it is made at high pressure or temperature. DFT can also misrank two forms, as r²SCAN puts rutile above anatase, and hcp Co above bcc.", "With spin–orbit coupling a gap in r²SCAN is usually too narrow, so it needn't be nearer the real one than the gap without."], "caution": "Some of these results are doubtful; see the notes after them.", "structure": {"origin_choice": 2, "cell": {"a": 10.89}, "sites": [["Hg", "8a", 0.125, 0.125, 0.125], ["Al", "16d", 0.5, 0.5, 0.5], ["Se", "32e", 0.2642, 0.2642, 0.2642]], "relaxed_in": "r²SCAN", "starting_structure": "a calculated one from the Materials Project"}, "values": {"net_doping_per_cm3": [1e+18, 1e+19, 1e+20, 1e+21], "seebeck_coefficient_microvolt_per_K": {"300 K": [583, 387, 210, 75], "600 K": [692, 494, 299, 117], "900 K": [733, 537, 340, 148]}, "seebeck_coefficient_with_scattering_by_density_of_states_microvolt_per_K": {"300 K": [492, 297, 128, 50], "600 K": [614, 416, 228, 79], "900 K": [458, 474, 282, 105]}, "conductivity_over_relaxation_time_1e18_per_ohm_m_s": {"300 K": [0.038, 0.38, 3.7, 35], "600 K": [0.035, 0.35, 3.5, 32], "900 K": [0.031, 0.31, 3.1, 28]}, "undoped_seebeck_coefficient_microvolt_per_K": {"900 K": -520}, "undoped_seebeck_coefficient_with_scattering_by_density_of_states_microvolt_per_K": {"900 K": -642}, "undoped_conductivity_over_relaxation_time_1e18_per_ohm_m_s": {"900 K": 0.0034}, "undoped_carriers_of_each_sign_per_cm3": {"900 K": 1.1e+16}, "fermi_level_below_the_valence_band_top_eV": {"300 K": [-0.1, -0.04, 0.03, 0.15], "600 K": [-0.27, -0.16, -0.03, 0.14], "900 K": [-0.47, -0.29, -0.11, 0.11]}, "conductivity_mass_in_electron_masses": {"300 K": [0.74, 0.74, 0.76, 0.79], "600 K": [0.8, 0.81, 0.81, 0.88], "900 K": [0.91, 0.91, 0.92, 1.0]}, "seebeck_mass_in_electron_masses": {"300 K": [2.0, 2.0, 2.3, 2.6], "600 K": [2.3, 2.3, 2.3, 2.2], "900 K": [2.2, 2.2, 2.2, 2.0]}, "highest_power_factor_over_relaxation_time_1e10_W_per_m_K2_s": {"300 K": 24, "600 K": 49, "900 K": 63}, "doping_at_that_power_factor_per_cm3": {"300 K": 5e+20, "600 K": 5e+20, "900 K": 7e+20}, "seebeck_coefficient_at_that_power_factor_microvolt_per_K": {"300 K": 114, "600 K": 164, "900 K": 179}, "gap_of_these_bands_eV": 1.27}, "ground_state": {"method": "r²SCAN", "program": "dft", "energy_above_hull_meV_per_atom": 55, "magnetic_order": "none"}, "notes_on_the_results": {"notes": ["The bands are r²SCAN's, corrected by a fit to HSE06's own levels at 33 k-points. Near the edges the fit misses a point that is left out of it by about 2 meV, on average.", "The bands have a gap of 1.27 eV, against a gap of 0.83 eV in r²SCAN with spin–orbit coupling.", "Within 0.3 eV of their top, the valence bands have maxima at Γ (one valley, shared by 2 bands).", "At 900 K and light doping, the undoped crystal's own electrons and holes shrink the second set's values, which then hang on the gap.", "The undoped values hang on the gap, and the coefficient above all on the assumption that electrons and holes have the same relaxation time. At 900 K they hold only for a perfect crystal, since a real one's defects can outnumber so few carriers. At 900 K the coefficient can be tens of μV/K off, since the sums count no state over 18 kT from the Fermi level. At 300 and 600 K the gap is too wide for the sums to give them.", "The remaining notes are on the crystal's structure and ground state.", "The crystal lies 55 meV per atom above another structure of this formula, a measured one (COD 1537368) in space group I-4.", "Without spin–orbit coupling, a narrow gap in r²SCAN of a compound of Sb, Te, Hg or Tl can be too wide as well as too narrow."]}, "run_times": {"this_property": ["r²SCAN+SOC single point with band energies, 7 runs (14 atoms, 4×4×4 k-mesh): from 10 s (bands at 7 k-points) to 48 s (bands at 49 k-points) on 16 vCPUs (Intel Xeon), summing to 2.7 min.", "Gaussian-process model of a hybrid's correction to the bands, 3 runs: 1 to 2 s each on 4 vCPUs (AMD EPYC), summing to 4 s.", "HSE06+SOC single point with band energies, 4 runs (14 atoms, 16 k-points, light settings): from 51 s to 1.7 min (both of those: bands at 6 k-points) on 32 vCPUs (Intel Xeon), summing to 5.5 min.", "BoltzTraP2, band interpolation and Boltzmann transport (14 atoms, 12 bands, 107 irreducible k-points): 4 s on 4 vCPUs (AMD EPYC).", "BoltzTraP2, band interpolation and search for valleys (14 atoms, 12 bands, 107 irreducible k-points): 4 s on 4 vCPUs (AMD EPYC).", "Together these used 3.7 vCPU-hours."]}}